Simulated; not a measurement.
{"formula": "Mg3ZnSe4", "space_group": "P-43m", "property": "vacancy", "of": {"defect": "Se vacancy", "charge": 0}, "method": {"name": "r²SCAN+rVV10 supercell, relaxed in a fixed cell", "program": "dft", "known_error": "In 25 pure metals the vacancy's energy was 0.3 eV from the measured one on average and up to 1.1 eV off, and five vacancies other than O's in compounds with a gap were 0.2 to 1.1 eV too low; no alloy or metallic compound was checked, and of magnetic compounds only two oxides, whose O vacancies were 0.3 and 0.9 eV too high."}, "notes": ["It is in a supercell of 64 atoms that repeats every 11.7 Å.", "In the compound the chemical potential of Se is at most its element's, and wherever it is lower, the vacancy costs less by as much.", "Only the neutral defect was calculated, though in a crystal with a gap a charged one may cost less.", "The remaining notes are on the crystal's structure and ground state.", "The gap in r²SCAN+rVV10 is typically 20 to 30% too narrow, by our tests."], "values": {"formation_energy_with_its_atom_put_in_its_element_eV": 4.31, "the_same_with_no_atom_moved_eV": 4.78, "element_as": "trigonal Se (space group P3_121)", "change_of_net_moment_muB": 0.0}, "structure": {"cell": {"a": 5.857}, "sites": [["Mg", "3c", 0, 0.5, 0.5], ["Zn", "1a", 0, 0, 0], ["Se", "4e", 0.2434, 0.2434, 0.2434]], "relaxed_in": "r²SCAN+rVV10", "starting_structure": "a calculated one from the Alexandria database"}, "ground_state": {"method": "r²SCAN+rVV10", "program": "dft", "energy_above_hull_meV_per_atom": 31, "magnetic_order": "none"}, "notes_on_the_results": {"notes": ["Relaxing moves the nearest atoms: 1 Zn by 0.62 Å inwards; 3 Mg by 0.23 Å inwards on average. The distances that shorten by 0.4 Å or more, to under 3.6 Å, are 3 Mg–Zn from 4.14 to 3.42 Å.", "The crystal's gap in r²SCAN+rVV10 is 2.79 eV, and the vacancy leaves 2.0 electrons in it, about 0.5 eV above the valence band.", "A learned potential (PET-OMat) gave DFT its first guess, and found no other low minimum by pushing the atoms around this vacancy. From the undistorted crystal, DFT reached the same energy."]}, "run_times": {"this_property": ["The learned potential PET-OMat, relaxations of a supercell with a vacancy (63 atoms, 1 defect position): 43 s on 16 vCPUs (AMD EPYC).", "r²SCAN+rVV10 relaxation in a fixed cell, 3 runs (4 k-points): from 21 s (63 atoms, 4 steps) to 34 s (63 atoms, 8 steps) on 16 vCPUs (AMD EPYC), summing to 87 s.", "r²SCAN+rVV10 single point, 5 runs (63 atoms): from 28 s (4 k-points, spin-polarised) to 66 s (3×3×3 k-mesh) on 16 vCPUs (AMD EPYC), summing to 3.4 min.", "r²SCAN+rVV10 single point, 3 runs: from 8 s (8 atoms, 32 k-points) to 34 s (63 atoms, 4 k-points) on 4 vCPUs, summing to 54 s.", "Together these used 92 vCPU-minutes.", "Its runs, timed or not, include those on the perfect crystal, but not any shared ones behind its element's energy."]}}